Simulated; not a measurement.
{"what": "The least recoil energy that knocks SiF₃ off a surface, as in sputtering and in the ion step of plasma atomic layer etching", "surface": "Si₀.₅Ge₀.₅(100)-(2×1), with one H on each dimer atom, then modified (added HF: 4 in the cell, or 3.3 per nm²)", "kick": "It's given to the group SiF₃, led by its Si, along the outward normal. All its atoms get the same velocity, whereas a real collision usually hits one. Of a recoil of the Si alone, only 33% would be the motion of the group as a whole, so its threshold could be quite different.", "series": "Other records change the material, its ending, the modifier, its coverage, the kicked atoms or the angle.", "method": "Born–Oppenheimer molecular dynamics in plane-wave PAW DFT, with r²SCAN in VASP, a cutoff of 400 eV and no dipole correction. It has a shifted 2×2 mesh, Gaussian smearing of 0.08 eV, whose free energy it follows, and the PAW files F, Ge, H and Si.", "search": "The kicked atoms are given one common velocity, and the rest start still, at 0 K. Velocity Verlet moves them on VASP's forces, with no thermostat and a time step that keeps each move under about 0.1 Å. As bonds stretch, the electrons are solved again from spin-polarised starts, and a lower state is taken. A trial near the threshold then goes back to about where that state became the lower. The energy that it still gains is added to the outward motion of the kicked atoms and their ligands. A trial ends once the leading atom has turned back, or has come clear, with whatever it carries, by 2.5 Å more than the covalent radii's sum and at least 4 Å, or by 0.8 Å less once it's over the whole slab and pulled by under 0.2 eV/Å. One that does neither in 1.6 ps or 700 steps, or that nears the slab's next image, counts as not leaving. One that is clear counts as leaving if it has energy to spare. That is its kinetic energy along the normal, less the binding that remains and the numerical drift of the total energy, of which a hot molecule, or one with atoms that weren't kicked, is charged only its rise's share. The binding comes from the slab and the fragment calculated apart, each neutral and as it stands. Kicks are tried until one that takes it off and one that doesn't lie within 6%. That assumes that a stronger kick never does less, which can fail where the atom runs into others or can take them with it. Where that seemed likely, a weaker kick was tried too.", "limits": "This is one site and one direction, and counts only the first flight. What leaves is taken to be neutral, and the electrons stay in their lowest state that was found. Their total spin is free to change, which a real flight may be too quick for, and would then cost more. There are no vibrations, which would spread the threshold, and no spin–orbit coupling, which would lower it for a heavy open-shell atom. It isn't the ion energy at which sputtering begins, since an ion passes on only part of its energy, and that has to be turned outwards.", "check_against_measurements": "Three thresholds in r²SCAN were checked against electron-beam damage. A threshold's largest part is the energy to free an atom, which was checked by 24 elements' cohesive energies, without zero-point or spin–orbit terms. In r²SCAN those are a mean of 0.36 eV (6%) off, and the differences between elements 0.51 eV (25%), of which 94% have the right sign. The three thresholds meet the marks that were set beforehand, and those differences miss theirs, of 20%. Neither check has a surface of this sort, so it's unchecked.", "slab": "F₄Ge₂₈H₂₈Si₂₈, over 122 Å². The slab was cut from the bulk crystal, with 7 atomic layers and an H-capped back. The lowest 2 layers and their H are held. Of the surface before its modification: The alloy is one random arrangement, with each layer half Ge and every dimer Si–Ge, whereas Ge gathers at a real face. The modified layer is the lowest, in r²SCAN+rVV10 in our DFT code, of those that learned potentials proposed after 6,158 trial structures. A plasma leaves a layer that is less ordered, and often thicker. Its lattice is r²SCAN+rVV10's, from our DFT code. Its free atoms were relaxed in r²SCAN in VASP, to a largest force of 0.03 eV/Å.", "threshold_in_r²SCAN": {"eV": 4.4, "between_eV": [4.282, 4.517], "found": "as the middle of those two kicks, to within 2.7%", "the_Si_leaves_just_above_it_as": "SiF₃", "ratio_to_the_frozen_removal_energy": 1.46}, "the_kicked_atoms": {"about": "In r²SCAN, before the kick. Bonds are judged by distance, up to 1.25 times the covalent radii's sum, but none is counted between a compound's cations, and only one for an H on a non-metal. Bader's charges scatter by about 0.1 e between like atoms, and divide a bond between the host's own atoms unreliably.", "kicked_mass_Da": 85.1, "depth_of_the_Si_under_the_highest_atom_Å": 1.4, "bonds_to_the_rest_Å": {"Si–Ge": [2.37]}, "bonds_within_the_group_Å": {"Si–F": [1.59, 1.59, 1.59]}, "Bader_charges_e": {"the_kicked_Si": 2.45, "the_whole_group": -0.08, "mean_of_the_atoms_that_hold_it": {"Ge": 0.21}}, "the_slab's_gap_on_these_k_points_eV": 1.88}, "frozen_removal_energy": {"about": "The energy to take the kicked atoms far away with every atom frozen, theirs and the slab's, as single points on the r²SCAN structure. The slab and the free atoms are each neutral, and each the lowest that a few starting spins led to. The other methods start from r²SCAN's electronic states, and only rVV10 has long-range dispersion. Nothing relaxes, so it's more than a desorption energy.", "eV": {"r²SCAN": 3.01, "r²SCAN+rVV10": 3.21, "PBEsol": 3.06, "RPBE": 2.53, "HSE06": 2.98}, "the_methods": "agree that it costs energy", "spread_eV": 0.67, "spread_%_of_r²SCAN's": 22.3, "moments_in_r²SCAN_μB": {"free SiF₃": 1, "the slab that is left": 1.0}}, "trials_in_r²SCAN": [{"kick_eV": 4.282, "outcome": "the Si turned back", "after_fs": 267, "steps_calculated": 216, "highest_rise_of_the_group's_centre_Å": 2.78, "gained_by_changes_of_spin_state_eV": 0.04, "drift_of_the_total_energy_%_of_the_kick": 1.5}, {"kick_eV": 4.517, "outcome": "SiF₃ leaves", "after_fs": 177, "steps_calculated": 150, "highest_rise_of_the_group's_centre_Å": 3.11, "kinetic_energy_along_the_normal_eV": 0.3, "binding_that_remains_eV": 0.1, "spare_eV": 0.15, "gained_by_changes_of_spin_state_eV": 0.04, "drift_of_the_total_energy_%_of_the_kick": 1.0}], "the_slowest_flight_that_left": {"about": "In r²SCAN, after the kick of 4.517 eV. The rise, the kinetic energy and the pull are along the normal, for the centre of mass of the kicked atoms with any ligands that hung on them, less any that have broken away. Their moment is that within the PAW spheres, which hold only part of it.", "columns": ["fs", "rise_Å", "kinetic_energy_eV", "the_cell's_potential_energy_eV", "pull_back_eV_per_Å", "moment_μB"], "rows": [[16.3, 0.51, 3.98, 0.5, 1.73, 0.0], [34.3, 1.02, 3.03, 1.31, 1.92, 0.0], [55.3, 1.52, 2.09, 2.04, 1.77, 0.0], [80.8, 2.01, 1.28, 2.66, 1.52, 0.0], [115.3, 2.51, 0.65, 3.19, 0.94, 0.32], [164.8, 3.01, 0.33, 3.64, 0.25, 0.43]], "hardest_pull_eV_per_Å": 1.94, "at_a_rise_of_Å": 0.9, "as_SiF₃_comes_clear": {"angle_from_the_normal_deg": 37, "kinetic_energy_of_its_sideways_motion_eV": 0.17, "kinetic_energy_of_its_rotation_and_vibration_eV": 0.17, "kinetic_energy_of_the_slab_eV": 0.2, "largest_move_of_an_atom_of_the_slab_Å": 0.82}}, "tests_of_the_method": {"The frozen removal energy in r²SCAN on a Γ-centred 3×3 mesh": {"eV": 3.01, "difference_eV": 0.0, "difference_%": 0.0}, "The whole search in PBEsol, on the slab relaxed in it at the same lattice": {"eV": 4.16, "difference_eV": -0.24, "difference_%": -5.4, "between_eV": [4.051, 4.274]}, "The whole search in RPBE, on the slab relaxed in it at the same lattice": {"eV": 3.4, "difference_eV": -1.0, "difference_%": -22.6, "between_eV": [3.313, 3.495]}}, "structure": {"about": "In Å, with atoms counted from 0.", "cell": [[11.067, 0.0, 0.0], [0.0, 11.067, 0.0], [0.0, 0.0, 26.4]], "symbols": ["Si", "Si", "Ge", "Si", "Ge", "Si", "Ge", "Ge", "Ge", "Si", "Ge", "Si", "Si", "Si", "Ge", "Ge", "H", "H", "H", "H", "H", "H", "H", "H", "H", "H", "H", "H", "H", "H", "H", "H", "Si", "Ge", "Ge", "Si", "Ge", "Si", "Si", "Ge", "Si", "Ge", "Si", "Ge", "Si", "Ge", "Ge", "Si", "Ge", "Si", "Si", "Ge", "Si", "Ge", "Ge", "Si", "Ge", "Si", "Si", "Ge", "Ge", "Ge", "Si", "Si", "Si", "Ge", "Si", "Ge", "Si", "Ge", "Si", "Ge", "H", "H", "H", "F", "H", "F", "H", "H", "H", "F", "H", "H", "H", "H", "F", "H"], "positions": [[8.3, 5.533, 2.959], [0.0, 8.3, 2.959], [8.3, 0.0, 2.959], [0.0, 2.767, 2.959], [2.767, 5.533, 2.959], [5.533, 8.3, 2.959], [2.767, 0.0, 2.959], [5.533, 2.767, 2.959], [9.683, 4.15, 4.343], [1.383, 6.917, 4.343], [9.683, 9.683, 4.343], [1.383, 1.383, 4.343], [4.15, 4.15, 4.343], [6.917, 6.917, 4.343], [4.15, 9.683, 4.343], [6.917, 1.383, 4.343], [7.483, 4.721, 2.046], [9.133, 6.326, 2.044], [0.831, 9.102, 2.049], [10.237, 7.505, 2.044], [7.467, 10.225, 2.018], [9.121, 0.841, 2.006], [10.257, 1.954, 2.036], [0.807, 3.582, 2.037], [3.584, 6.371, 2.0], [1.93, 4.685, 2.029], [6.342, 9.119, 2.042], [4.724, 7.488, 2.036], [1.928, 10.234, 2.017], [3.598, 0.842, 2.015], [6.372, 3.599, 2.017], [4.704, 1.916, 2.021], [0.029, 5.539, 5.702], [2.723, 8.288, 5.751], [11.074, 0.024, 5.764], [2.746, 2.793, 5.669], [5.547, 5.533, 5.726], [8.275, 8.277, 5.695], [5.532, 11.067, 5.706], [8.334, 2.753, 5.789], [1.375, 4.147, 7.052], [4.147, 6.92, 7.184], [1.362, 9.681, 7.126], [4.135, 1.393, 7.046], [6.967, 4.191, 7.099], [9.663, 6.896, 7.083], [6.891, 9.662, 7.093], [9.73, 1.398, 7.194], [2.73, 5.464, 8.551], [5.523, 8.324, 8.559], [2.76, 11.03, 8.401], [5.585, 2.821, 8.427], [8.28, 5.533, 8.501], [11.026, 8.317, 8.528], [8.31, 11.047, 8.53], [0.095, 2.775, 8.473], [4.193, 4.085, 9.951], [6.873, 6.876, 9.843], [4.122, 9.758, 9.846], [6.86, 1.374, 9.91], [9.737, 4.15, 9.852], [1.371, 6.937, 9.961], [9.58, 9.606, 9.927], [1.52, 1.397, 9.772], [5.394, 5.697, 11.21], [8.079, 8.345, 11.25], [5.009, 0.457, 11.115], [8.328, 2.753, 11.274], [11.128, 5.459, 11.275], [2.535, 8.647, 11.245], [-1.649, 12.624, 13.009], [3.285, 2.19, 11.173], [10.373, 10.421, 10.876], [7.457, 3.726, 12.093], [5.37, 11.12, 12.502], [-0.071, 12.497, 12.889], [8.784, 7.627, 12.408], [-1.919, 13.327, 14.406], [1.449, 9.692, 11.576], [7.042, 9.311, 11.853], [0.612, 11.65, 10.605], [-2.202, 11.138, 13.144], [10.376, 6.095, 12.384], [2.874, 2.496, 12.619], [4.397, 6.691, 11.673], [3.102, 8.163, 12.587], [12.145, 4.424, 11.996], [6.041, 5.151, 12.427]], "held_atoms": [0, 1, 2, 3, 4, 5, 6, 7, 8, 9, 10, 11, 12, 13, 14, 15, 16, 17, 18, 19, 20, 21, 22, 23, 24, 25, 26, 27, 28, 29, 30, 31], "kicked_atoms": [70, 75, 77, 81], "direction_of_the_kick": [0, 0, 1], "moves_of_over_0.2_Å_by_the_end_of_the_trial_at_4.517_eV": {"Ge 51": [0.13, -0.04, 0.22], "Si 52": [0.03, -0.11, 0.2], "Ge 59": [0.2, 0.07, 0.44], "Ge 60": [-0.11, -0.22, 0.45], "Ge 67": [0.23, -0.29, 0.73], "Si 70": [-0.34, 0.33, 3.09], "H 73": [0.14, -0.28, 0.64], "H 74": [-0.18, -0.06, 0.09], "F 75": [-0.47, 0.47, 3.85], "F 77": [-0.82, 0.99, 1.96], "F 81": [-0.65, 0.64, 3.53], "H 84": [0.27, -0.23, 0.48], "F 86": [0.13, 0.13, 0.16], "H 87": [0.36, -0.36, -0.25]}}, "run_times": ["r²SCAN relaxation in VASP (88 atoms): 722 s on 32 vCPUs (AMD EPYC).", "single point in VASP (r²SCAN), 5 runs (84 to 88 atoms): 68 to 499 s each on 32 vCPUs (AMD EPYC, Intel Xeon).", "single points of a free atom or molecule in VASP, in several spin states (r²SCAN), 2 runs (4 atoms): 48 to 60 s each on 16 vCPUs (AMD EPYC).", "a leg of a r²SCAN trajectory in VASP, 7 runs (88 atoms): 321 to 7,007 s each on 32 vCPUs (AMD EPYC, Intel Xeon).", "PBEsol relaxation in VASP (88 atoms): 252 s on 32 vCPUs (Intel Xeon).", "a leg of a PBEsol trajectory in VASP, 3 runs (88 atoms): 3,120 to 3,601 s each on 32 vCPUs (AMD EPYC, Intel Xeon).", "single point in VASP (PBEsol), 2 runs (84 atoms): 106 to 136 s each on 32 vCPUs (AMD EPYC).", "single points of a free atom or molecule in VASP, in several spin states (PBEsol), 2 runs (4 atoms): 24 to 25 s each on 16 vCPUs (Intel Xeon).", "RPBE relaxation in VASP (88 atoms): 435 s on 32 vCPUs (AMD EPYC).", "a leg of a RPBE trajectory in VASP, 3 runs (88 atoms): 2,317 to 4,294 s each on 32 vCPUs (AMD EPYC, Intel Xeon).", "single point in VASP (RPBE), 2 runs (84 atoms): 78 to 119 s each on 32 vCPUs (AMD EPYC).", "single points of a free atom or molecule in VASP, in several spin states (RPBE), 2 runs (4 atoms): 33 to 47 s each on 16 vCPUs (AMD EPYC, Intel Xeon).", "single points in VASP (r²SCAN, r²SCAN+rVV10, PBEsol, RPBE), 2 runs (84 to 88 atoms): 142 to 294 s each on 32 vCPUs (AMD EPYC, Intel Xeon).", "single points of a free atom or molecule in VASP, in several spin states (r²SCAN, r²SCAN+rVV10, PBEsol, RPBE) (4 atoms): 94 s on 16 vCPUs (AMD EPYC).", "r²SCAN single point in VASP, with Bader's charges by critic2 (88 atoms): 105 s on 32 vCPUs (Intel Xeon).", "single points in VASP (r²SCAN, HSE06), 2 runs (84 to 88 atoms): 1,118 to 1,731 s each on 32 vCPUs (Intel Xeon).", "single points of a free atom or molecule in VASP, in several spin states (r²SCAN, HSE06) (4 atoms): 69 s on 16 vCPUs (AMD EPYC)."]}